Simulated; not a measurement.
{"conductor": "Al3Hf (D022)", "space_group": "I4/mmm (139)", "shape": "a free-standing (001) film with both faces ending in Al", "atoms_in_the_bare_cut's_repeat": "Al5Hf", "nominal_thickness_nm_at_r²SCAN's_lattice": 0.66, "series": ["The (001) films of Al3Hf (D022) with both faces ending in Al", "Conductors' bare films of about 0.7 nm in thickness"], "about": "The ballistic conductance counts the channels that are open along the current, with the atoms at rest. It's the most that this perfect periodic structure could pass, with ideal contacts, and isn't a resistivity: a real line conducts far less once it's longer than a mean free path, and roughness can scatter its surface's states most.", "method": "Plane-wave PAW DFT in VASP, in r²SCAN, PBEsol, RPBE and PBEsol+SOC, at 450 eV, with the datasets Al and Hf_pv, about 15 Å of vacuum and no dipole correction. The structure is r²SCAN's, and in PBEsol and RPBE it's scaled evenly to that method's own bulk volume, without being relaxed again. PBEsol+SOC adds spin–orbit coupling to PBEsol's converged potential, without further self-consistency. The self-consistent run, which gives the work function, has a Gaussian smearing of 0.06 eV, and k-points that span 60 Å or more. In its fixed potential we took the bands and their slopes at 903 k-points in r²SCAN, on a mesh that is 4 times as fine near the Fermi level. Our own script then continued each level linearly across its cell of that mesh, found the chemical potential at 300 K, and averaged the number of open channels over the electrons' energies. The bulk's values are calculated likewise, along the same direction. The nominal thickness is that of a layer that holds the conductor's atoms at the bulk's mean volume for an atom. The excess energy is at 0 K, over as much of the bulk crystal as its atoms make, with the rest as Al metal. That is a lower bound, as the conductor may form a richer compound before it can stand beside that element. 1 fΩ m² is 10⁻¹⁵ Ω m², and one quantum is 77.5 µS.", "structure_found_by": "It's a flat cut through the crystal. It keeps r²SCAN's bulk lattice along its plane, in the shortest repeat. PBEsol relaxed all its atoms, both as cut and from a shaken start with no symmetry. The shaken one ended no lower, to within 4 meV, so r²SCAN then relaxed the other. Longer repeats and other packings weren't searched, so it needn't be the lowest form, and a real film might reconstruct or break up. r²SCAN's relaxation has 0.1 eV of smearing, and k-points that span 40 Å or more. With those it also tried a start with parallel moments. No moment of 0.1 μB stayed that lowers the cell by 3 meV, so the final runs start with no spin.", "tests": "Our sums gave free electrons' exact conductance within 1% in one, two and three dimensions, but they can miscount at a node or a small gap, usually upwards, unless the mesh there is very fine. Several metals' bulk conductances are within about 1% of those that a second code, our DFT code, gave by another method, and CoSi's and CuAl2's within 3%. A finer mesh moved most tested bulks' by at most about 1%. In seven films, of Cu, Ru, Mo, NiAl, MoP, CoSi and NbAs, a cutoff of 600 eV, 5 Å more vacuum, denser k-points or a finer mesh for the bands moved r²SCAN's conductance by at most 1.1%, its excess energy by 0.4% and its work function by 0.03 eV (0.7%). ", "lab_check": "The conductance hasn't been checked against measurements. The work functions missed our check, on 24 clean faces of ten elements, in films of 1.5 nm or more, against Derry, Kern and Worth's recommended values (as arXiv:1902.07811 quotes them). On average r²SCAN's were 0.28 eV (5.9%) off, PBEsol's 0.20 eV (4.2%) and RPBE's 0.41 eV (8.7%), mostly too low, where our mark was 5%. Their changes between faces were 38 to 43% off, against a mark of 35%, though about 89% had the right sign.", "results": {"r²SCAN": {"ballistic_conductance_along": {"[010]": {"in_quanta_of_2e2_over_h_per_nm_of_width": 5.02, "per_area_of_the_cross_section_per_fOhm_m2": 0.586, "the_bulk's_per_fOhm_m2": 0.521, "over_the_bulk's": 1.12, "quanta_with_the_chemical_potential_shifted_by_eV": {"-0.2": 3.49, "-0.1": 3.8, "+0.1": 6.11, "+0.2": 6.23}, "conductivity_over_the_bulk's_if_all_states_had_one_lifetime": 0.913}, "[110]": {"in_quanta_of_2e2_over_h_per_nm_of_width": 5.14, "per_area_of_the_cross_section_per_fOhm_m2": 0.6, "the_bulk's_per_fOhm_m2": 0.465, "over_the_bulk's": 1.29, "quanta_with_the_chemical_potential_shifted_by_eV": {"-0.2": 3.59, "-0.1": 3.89, "+0.1": 6.25, "+0.2": 6.26}, "conductivity_over_the_bulk's_if_all_states_had_one_lifetime": 0.913}}, "density_of_states_at_the_chemical_potential_per_eV_and_atom_of_the_conductor": 0.489, "the_bulk's_density_of_states": 0.289, "work_function_eV": 4.31, "excess_energy_eV_per_atom": 0.422, "excess_energy_per_nominal_surface_J_m2": 1.32}, "PBEsol": {"lengths_scaled_by": 0.999, "ballistic_conductance_along": {"[010]": {"in_quanta_of_2e2_over_h_per_nm_of_width": 5.01, "per_area_of_the_cross_section_per_fOhm_m2": 0.585, "the_bulk's_per_fOhm_m2": 0.521, "over_the_bulk's": 1.12, "quanta_with_the_chemical_potential_shifted_by_eV": {"-0.2": 3.87, "-0.1": 3.82, "+0.1": 5.87, "+0.2": 6.12}, "conductivity_over_the_bulk's_if_all_states_had_one_lifetime": 0.907}, "[110]": {"in_quanta_of_2e2_over_h_per_nm_of_width": 5.07, "per_area_of_the_cross_section_per_fOhm_m2": 0.592, "the_bulk's_per_fOhm_m2": 0.462, "over_the_bulk's": 1.28, "quanta_with_the_chemical_potential_shifted_by_eV": {"-0.2": 3.83, "-0.1": 3.86, "+0.1": 6.01, "+0.2": 6.31}, "conductivity_over_the_bulk's_if_all_states_had_one_lifetime": 0.907}}, "density_of_states_at_the_chemical_potential_per_eV_and_atom_of_the_conductor": 0.519, "the_bulk's_density_of_states": 0.31, "work_function_eV": 4.32, "excess_energy_eV_per_atom": 0.426, "excess_energy_per_nominal_surface_J_m2": 1.34}, "RPBE": {"lengths_scaled_by": 1.0134, "ballistic_conductance_along": {"[010]": {"in_quanta_of_2e2_over_h_per_nm_of_width": 4.67, "per_area_of_the_cross_section_per_fOhm_m2": 0.538, "the_bulk's_per_fOhm_m2": 0.51, "over_the_bulk's": 1.06, "quanta_with_the_chemical_potential_shifted_by_eV": {"-0.2": 3.67, "-0.1": 3.88, "+0.1": 5.83, "+0.2": 6.11}, "conductivity_over_the_bulk's_if_all_states_had_one_lifetime": 0.885}, "[110]": {"in_quanta_of_2e2_over_h_per_nm_of_width": 4.83, "per_area_of_the_cross_section_per_fOhm_m2": 0.556, "the_bulk's_per_fOhm_m2": 0.454, "over_the_bulk's": 1.22, "quanta_with_the_chemical_potential_shifted_by_eV": {"-0.2": 3.72, "-0.1": 3.89, "+0.1": 6.05, "+0.2": 6.26}, "conductivity_over_the_bulk's_if_all_states_had_one_lifetime": 0.885}}, "density_of_states_at_the_chemical_potential_per_eV_and_atom_of_the_conductor": 0.492, "the_bulk's_density_of_states": 0.316, "work_function_eV": 4.2, "excess_energy_eV_per_atom": 0.364, "excess_energy_per_nominal_surface_J_m2": 1.11}, "PBEsol+SOC": {"lengths_scaled_by": 0.999, "ballistic_conductance_along": {"[010]": {"in_quanta_of_2e2_over_h_per_nm_of_width": 4.97, "per_area_of_the_cross_section_per_fOhm_m2": 0.58, "the_bulk's_per_fOhm_m2": 0.514, "over_the_bulk's": 1.13, "quanta_with_the_chemical_potential_shifted_by_eV": {"-0.2": 3.62, "-0.1": 3.66, "+0.1": 5.85, "+0.2": 6.05}, "conductivity_over_the_bulk's_if_all_states_had_one_lifetime": 0.905}, "[110]": {"in_quanta_of_2e2_over_h_per_nm_of_width": 5.03, "per_area_of_the_cross_section_per_fOhm_m2": 0.587, "the_bulk's_per_fOhm_m2": 0.456, "over_the_bulk's": 1.29, "quanta_with_the_chemical_potential_shifted_by_eV": {"-0.2": 3.62, "-0.1": 3.71, "+0.1": 6.0, "+0.2": 6.26}, "conductivity_over_the_bulk's_if_all_states_had_one_lifetime": 0.905}}, "density_of_states_at_the_chemical_potential_per_eV_and_atom_of_the_conductor": 0.523, "the_bulk's_density_of_states": 0.309}}, "agreement_on_the_conductance_per_area": {"[010]": {"range_across_methods_as_percent_of_their_mean": 8, "it_is": "above the bulk's in every method"}, "[110]": {"range_across_methods_as_percent_of_their_mean": 8, "it_is": "above the bulk's in every method"}}, "inside_the_film": {"about": "In r²SCAN. The shares of the conductance along [010] weigh each state by its projections on the atoms' spheres, which favour d orbitals.", "layers": 3, "spacings_of_the_top_layers_in_the_bulk_and_here_A": [[2.212, 2.104], [2.212, 2.104]], "percent_of_the_conductance_by_layer_from_the_top": [["Al2", 24.8], ["AlHf", 50.3], ["Al2", 24.8]]}, "structure_in_r²SCAN": {"repeat_A": [[3.919, 0.0, 0.0], [0.0, 3.919, 0.0]], "currents'_directions": {"[010]": [1.0, 0.0, 0.0], "[110]": [0.707, -0.707, 0.0]}, "atoms_A": [["Al", 0.0, -1.959, 7.596], ["Al", 1.959, 0.0, 7.596], ["Al", 1.959, -1.959, 9.7], ["Hf", 0.0, 0.0, 9.7], ["Al", 1.959, 0.0, 11.804], ["Al", 0.0, -1.959, 11.804]]}, "run_times": ["r²SCAN relaxation of a bulk crystal, in VASP, 4 runs (1 to 4 atoms): 12 to 136 s each on 16 vCPUs (AMD EPYC).", "r²SCAN bands of a bulk crystal, in VASP (4 atoms): 878 s on 32 vCPUs (AMD EPYC).", "PBEsol relaxation of a bulk crystal, in VASP, 4 runs (1 to 4 atoms): 6 to 42 s each on 16 vCPUs (AMD EPYC, Intel Xeon).", "PBEsol bands of a bulk crystal, in VASP (4 atoms): 510 s on 32 vCPUs (AMD EPYC).", "RPBE relaxation of a bulk crystal, in VASP, 4 runs (1 to 4 atoms): 6 to 39 s each on 16 vCPUs (AMD EPYC, Intel Xeon).", "RPBE bands of a bulk crystal, in VASP (4 atoms): 536 s on 32 vCPUs (AMD EPYC).", "PBEsol bands with spin–orbit coupling of a bulk crystal, in VASP (4 atoms): 1,892 s on 32 vCPUs (AMD EPYC).", "PBEsol relaxation of a film, in VASP, 2 runs (6 atoms): 36 to 115 s each on 16 vCPUs (AMD EPYC, Intel Xeon).", "r²SCAN relaxation of a film, in VASP (6 atoms): 65 s on 16 vCPUs (AMD EPYC).", "r²SCAN single point of a film, in VASP (6 atoms): 147 s on 16 vCPUs (AMD EPYC).", "r²SCAN bands of a film, in VASP (6 atoms): 1,652 s on 16 vCPUs (Intel Xeon).", "r²SCAN single point of a bulk crystal, in VASP, 2 runs (1 to 4 atoms): 20 to 161 s each on 16 vCPUs (AMD EPYC).", "PBEsol bands of a film, in VASP (6 atoms): 1,045 s on 16 vCPUs (AMD EPYC).", "PBEsol single point of a bulk crystal, in VASP, 2 runs (1 to 4 atoms): 5 to 59 s each on 16 vCPUs (AMD EPYC).", "RPBE bands of a film, in VASP (6 atoms): 941 s on 16 vCPUs (AMD EPYC).", "RPBE single point of a bulk crystal, in VASP, 2 runs (1 to 4 atoms): 37 to 63 s each on 16 vCPUs (AMD EPYC, Intel Xeon).", "PBEsol bands with spin–orbit coupling of a film, in VASP (6 atoms): 4,104 s on 16 vCPUs (AMD EPYC)."]}